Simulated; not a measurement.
{"formula": "YPtAs", "space_group": "P6_3/mmc", "property": "surface energy and work function", "of": {"face": "(0 0 0 1)", "termination": "half a plane of Y, with As at 1.80 Å beneath it as cut"}, "method": {"name": "r²SCAN on a slab", "program": "dft", "known_error": "In our r²SCAN tests, work functions were 0.2 eV too low on average and up to 0.7 (37 faces of 16 crystals), and five elements' mean surface energies within 21% of measurement; compounds' are untested."}, "notes": ["The surface stress is rough: in our test on one face of a metal, it went from 0.8 to 1.9 N/m with the mesh and the thickness.", "The cut leaves half of one plane on each side, and a face that ends in a whole plane can have very different values.", "The cut breaks 19.0 Y–As (3.05 Å) and 19.0 Y–Pt (3.22 Å) bonds per nm², for the two new faces together.", "The slab is bare and stoichiometric. A learned potential (PET-OMat) chose its cut and starting positions, from which r²SCAN relaxed it. A reconstruction may have been missed, and no other thickness was tried.", "The values leave out spin–orbit coupling."], "values": {"surface_energy_J_per_m2": 1.42, "work_function_eV": 2.2, "tensile_surface_stress_averaged_over_directions_N_per_m": -0.7, "outer_atoms_move_out_from_slab_middle_A": {"Y": -0.46}}, "structure": {"cell": {"a": 4.268, "c": 15.354}, "sites": [["Y", "2a", 0, 0, 0], ["Y", "2b", 0, 0, 0.25], ["Pt", "4f", "1/3", "2/3", 0.1346], ["As", "4f", "1/3", "2/3", 0.6172]], "relaxed_in": "r²SCAN", "starting_structure": "a calculated one from the Materials Project", "slab": {"atoms": 24, "thickness_A": 15.4, "surface_cell": {"a": 4.27, "b": 7.39, "gamma": 90.0}}}, "ground_state": {"method": "r²SCAN", "program": "dft", "energy_above_hull_meV_per_atom": 0, "magnetic_order": "none"}, "notes_on_the_results": {"notes": ["Another cut of this face gives 1.47 J/m²."]}, "run_times": {"this_property": ["The learned potential PET-OMat, first guess at the structure, which DFT may not use (12 atoms): 14 s on 4 vCPUs (Intel Xeon).", "The learned potential PET-OMat, screening and relaxations of candidate slabs, 3 runs (at most 112 atoms): from 31 s (1 face) to 5.8 min (14 faces) on 16 vCPUs, summing to 7.4 min.", "r²SCAN relaxation in a fixed cell, 4 runs (cell with vacuum): from 39 s (24 atoms, 45 k-points, 6 steps) to 76 s (48 atoms, 18 k-points, 5 steps) on 16 vCPUs (AMD EPYC), summing to 3.8 min.", "r²SCAN single point, 7 runs: from 37 s (12 atoms, 936 k-points) to 90 s (12 atoms, 975 k-points) on 16 vCPUs (AMD EPYC), summing to 6.4 min.", "Together these used 4.7 vCPU-hours.", "These runs were for 4 cuts of its faces together."]}}